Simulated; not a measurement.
{"formula": "Ni2Pt3Au", "space_group": "P4/mmm", "property": "relaxed structure and formation energy", "method": {"name": "r²SCAN", "program": "dft", "known_error": "On magnetic metals in our tests, it missed measured formation enthalpies by 0.08 eV per atom and volumes by 2% on average. Its competing phases and elements may have used any of our builds. Put on one zero, their energies agreed within 0.13 meV per atom in nine of ten, but about one magnetic run in fifty ended in another state."}, "notes": ["A learned potential took the relaxation's first steps, and DFT finished it. No distortion of lower symmetry was looked for, except any that an order of spins or orbitals brings, so the crystal may be unstable against one.", "The values with spin–orbit coupling rest on a further run, with no atom moved and the spins started along c. All the others leave it out.", "The hull is built from a list of measured and predicted phases of these elements, in the same method. Most of those were relaxed by a learned potential and then loosely by DFT, which in a few left the potential's cell as it was.", "In our tests the cohesive energies of 22 transition metals missed by 0.4 eV per atom on average, and a compound carries its elements' errors in proportion.", "The states at the Fermi level are averaged over about 0.1 eV.", "A label such as Pt1 counts that element's sites, in the structure's order.", "The formation energy is relative to ferromagnetic fcc Ni, fcc Pt and fcc Au.", "Our list of phases has no other structure of this formula, so none was compared.", "r²SCAN can give a metal moments that are too large, or that the real one lacks, and can choose the wrong order."], "structure": {"cell": {"a": 2.758, "c": 11.222}, "sites": [["Ni", "2g", 0, 0, 0.1566], ["Pt", "1c", 0.5, 0.5, 0], ["Pt", "2h", 0.5, 0.5, 0.3076], ["Au", "1b", 0, 0, 0.5]], "relaxed_in": "r²SCAN", "before_relaxation": {"source": "a calculated one from the Alexandria database", "space_group": "P4/mmm", "cell": {"a": 2.759, "c": 11.51}, "sites": [["Ni", "2g", 0, 0, 0.1558], ["Pt", "1c", 0.5, 0.5, 0], ["Pt", "2h", 0.5, 0.5, 0.3084], ["Au", "1b", 0, 0, 0.5]]}}, "values": {"formation_energy_eV_per_atom": -0.072, "energy_above_hull_meV_per_atom": 34, "cohesive_energy_eV_per_atom": 5.03, "band_gap_eV": 0.0, "states_at_fermi_level_per_eV_per_atom": 0.86, "unenhanced_sommerfeld_coefficient_mJ_per_K2_per_mol_of_atoms": 2.03, "density_g_per_cm3": 17.5, "volume_Å3_per_atom": 14.23, "magnetic_order": "ferromagnetic", "kind_of_order_is_decided_in_this_method": true, "net_moment_μB_per_formula_unit": 2.96, "formation_energy_with_spin_orbit_eV_per_atom": -0.063, "band_gap_with_spin_orbit_eV": 0.0, "states_at_fermi_level_with_spin_orbit_per_eV_per_atom": 0.86, "dimensions_of_bonding": 3, "is_polar": false, "nearest_neighbours_Å": {"Ni–Pt": 2.58, "Au–Au": 2.76}, "neighbours": {"Ni": "8 Pt (4 at 2.58 and 4 at 2.63 Å) and 4 Ni at 2.76 Å [cuboctahedron]", "Pt1": "8 Ni at 2.63 Å and 4 Pt at 2.76 Å [cuboctahedron]", "Pt2": "4 Ni at 2.58 Å, 4 Pt at 2.76 Å and 4 Au at 2.91 Å [cuboctahedron]", "Au": "4 Au at 2.76 Å and 8 Pt at 2.91 Å [cuboctahedron]"}, "shortest_distances_of_other_pairs_Å": {"Ni–Au": 3.85}, "lowest_mixture_of_other_formulas": [{"formula": "NiPt2", "space_group": "I4/mmm", "share_of_atoms": 0.5, "formation_energy_eV_per_atom": -0.125, "structure_is_from": "Alexandria"}, {"formula": "NiPt", "space_group": "P4/mmm", "share_of_atoms": 0.333, "formation_energy_eV_per_atom": -0.132, "structure_is_from": "the Materials Project"}, {"formula": "Au", "share_of_atoms": 0.167}], "energy_above_that_mixture_meV_per_atom": 34}, "run_times": {"relaxation_and_ground_state": ["The learned potential PET-OMat, first guess at the structure, which DFT may not use (6 atoms): 13 s on 4 vCPUs (AMD EPYC).", "r²SCAN single point, 11 runs: from 8 s (6 atoms, 512 k-points, light settings) to 31 s (12 atoms, 256 k-points, spin-polarised, light settings) on 4 vCPUs (AMD EPYC), summing to 3.5 min.", "r²SCAN single point, 8 runs (spin-polarised): from 7 s (12 atoms, 256 k-points, light settings) to 32 s (24 atoms, 128 k-points, light settings) on 16 vCPUs (AMD EPYC), summing to 2.1 min.", "r²SCAN relaxation (6 atoms, 484 k-points, spin-polarised, 6 steps): 12 s on 16 vCPUs (AMD EPYC).", "r²SCAN single point with band energies (6 atoms, 1,296 k-points, bands at 241 k-points, spin-polarised): 14 s on 16 vCPUs (AMD EPYC).", "r²SCAN single point with density of states (6 atoms, 363 k-points, 2,904-point k-mesh for the density of states, spin-polarised): 12 s on 16 vCPUs (AMD EPYC).", "r²SCAN+SOC single point with density of states (6 atoms, 363 k-points, 2,904-point k-mesh for the density of states): 27 s on 16 vCPUs (AMD EPYC).", "Together these used 66 vCPU-minutes."]}}